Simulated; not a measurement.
{"formula": "In2SiSeS2", "space_group": "P-1", "property": "phonon spectrum", "method": {"name": "harmonic phonons by finite displacements in r²SCAN+rVV10", "program": "The DFT code for the forces and phonopy 4.13 for the interpolation, with our own scripts for the force constants and sums", "known_error": "In our tests of r²SCAN on insulators without moments, the highest optical frequency at Γ, without any longitudinal shift, was typically 1.3% from the measured one (91 crystals) and the entropy at 298 K 1.2% (62), with nine in ten within about 6 and 4%, but one soft polar mode was 30% too low."}, "notes": ["The force constants are from frozen waves at 8 distinct wavevectors, on a superlattice that is at least 12 Å across.", "The LO–TO splitting is from Born charges and ε∞ found by perturbation theory with r²SCAN.", "The sums over the modes are given whether or not the crystal survives to each temperature, and leave out anharmonicity and thermal expansion.", "An instability between the calculated wavevectors could be missed, as could a weak one to a uniform strain.", "The Debye temperature is that of a Debye spectrum with the same mean frequency, and can lie far from the usual one, which rests on the sound waves.", "The dispersion's lines are in the reciprocal axes of the conventional cell, and run from Γ up to the wave that doubles the primitive cell. A point with * is interpolated, which is least sure for the lowest branches, and can make a real mode imaginary. At ζ = 0 the longitudinal modes have their shift for that direction.", "Wavevectors q are in the reciprocal axes of the conventional cell.", "The remaining notes are on the crystal's structure and ground state.", "The gap in r²SCAN+rVV10 is typically 20 to 30% too narrow, by our tests."], "caution": "Some of these results are doubtful; see the notes after them.", "values": {"has_imaginary_modes": false, "highest_frequency_cm-1": 558, "optical_frequencies_at_gamma_cm-1": [23, 30, 42, 43, 44, 47, 50, 52, 56, 65, 74, 74, 94, 97, 106, 110, 119, 123, 154, 177, 187, 199, 214, 214, 234, 324, 370, 386, 446, 496, 514, 528, 549], "frequencies_at_zone_boundary_cm-1": {"q = (0, 1/2, 1/2)": [13, 18, 31, 35, 39, 39, 45, 51, 51, 57, 59, 72, 77, 80, 85, 96, 97, 113, 114, 124, 129, 151, 184, 196, 200, 213, 214, 235, 324, 362, 386, 449, 491, 519, 530, 547], "q = (1/2, 1/2, 0)": [13, 20, 32, 36, 39, 48, 49, 53, 54, 60, 64, 73, 77, 79, 83, 93, 102, 111, 119, 123, 124, 161, 187, 192, 192, 219, 220, 233, 324, 362, 386, 444, 492, 517, 531, 549], "q = (0, 1/2, 0)": [14, 19, 24, 36, 40, 44, 46, 50, 56, 63, 65, 72, 73, 79, 84, 91, 99, 116, 116, 127, 129, 153, 187, 196, 198, 215, 215, 235, 325, 362, 387, 449, 491, 521, 529, 547], "q = (1/2, 1/2, 1/2)": [15, 20, 33, 39, 42, 48, 49, 52, 54, 61, 63, 76, 78, 79, 85, 100, 100, 113, 116, 125, 129, 161, 183, 189, 190, 218, 219, 233, 324, 362, 386, 445, 490, 516, 534, 547], "q = (1/2, 0, 1/2)": [15, 30, 31, 35, 40, 41, 44, 44, 48, 53, 56, 63, 70, 74, 77, 95, 96, 103, 112, 118, 128, 154, 181, 188, 193, 215, 222, 238, 325, 371, 386, 452, 494, 512, 539, 557], "q = (0, 0, 1/2)": [16, 26, 30, 31, 40, 40, 42, 44, 48, 49, 54, 60, 62, 74, 81, 90, 90, 110, 118, 119, 132, 154, 176, 186, 206, 215, 216, 240, 324, 371, 386, 469, 498, 513, 528, 557], "q = (1/2, 0, 0)": [24, 25, 27, 29, 40, 40, 46, 47, 48, 56, 63, 64, 65, 77, 82, 96, 103, 104, 113, 116, 121, 155, 183, 190, 193, 213, 220, 234, 325, 371, 386, 444, 499, 512, 541, 551]}, "dispersion_cm-1": {"(ζ, 0, 0)": {"ζ = 0": [0, 0, 0, 28, 30, 43, 43, 44, 50, 50, 52, 56, 65, 74, 91, 94, 105, 109, 113, 119, 123, 154, 177, 187, 199, 215, 218, 234, 325, 370, 386, 446, 496, 514, 546, 549], "ζ = 1/4*": [13, 20, 27, 29, 36, 38, 44, 47, 49, 52, 56, 59, 65, 77, 82, 97, 105, 108, 114, 115, 123, 154, 180, 187, 197, 214, 219, 235, 325, 371, 386, 445, 497, 513, 543, 550], "ζ = 1/2": [24, 25, 27, 29, 40, 40, 46, 47, 48, 56, 63, 64, 65, 77, 82, 96, 103, 104, 113, 116, 121, 155, 183, 190, 193, 213, 220, 234, 325, 371, 386, 444, 499, 512, 541, 551]}, "(0, ζ, 0)": {"ζ = 0": [0, 0, 0, 24, 30, 43, 44, 46, 50, 51, 56, 65, 66, 74, 83, 94, 99, 110, 118, 119, 123, 154, 187, 189, 199, 215, 219, 234, 324, 370, 386, 450, 496, 517, 529, 549], "ζ = 1/4*": [13, 17, 23, 28, 36, 41, 44, 46, 53, 57, 63, 67, 71, 76, 84, 92, 98, 115, 117, 122, 126, 154, 187, 192, 198, 215, 217, 235, 325, 366, 386, 449, 493, 519, 529, 548], "ζ = 1/2": [14, 19, 24, 36, 40, 44, 46, 50, 56, 63, 65, 72, 73, 79, 84, 91, 99, 116, 116, 127, 129, 153, 187, 196, 198, 215, 215, 235, 325, 362, 387, 449, 491, 521, 529, 547]}, "(0, 0, ζ)": {"ζ = 0": [0, 0, 0, 30, 35, 42, 43, 44, 50, 51, 55, 56, 65, 74, 76, 94, 100, 108, 119, 123, 123, 154, 178, 193, 199, 215, 228, 234, 324, 370, 386, 471, 496, 514, 528, 549], "ζ = 1/4*": [13, 17, 29, 31, 32, 41, 43, 45, 47, 50, 53, 61, 61, 70, 81, 92, 95, 109, 118, 120, 130, 154, 177, 189, 203, 214, 221, 239, 324, 371, 386, 470, 497, 513, 528, 553], "ζ = 1/2": [16, 26, 30, 31, 40, 40, 42, 44, 48, 49, 54, 60, 62, 74, 81, 90, 90, 110, 118, 119, 132, 154, 176, 186, 206, 215, 216, 240, 324, 371, 386, 469, 498, 513, 528, 557]}}, "density_of_states": {"bin_width_cm-1": 40, "percent_of_modes": [14, 26, 14, 7, 8, 9, 0, 0, 3, 6, 0, 3, 5, 6]}, "mean_frequency_cm-1": 178, "mean_frequency_by_element_cm-1": {"In": 54, "Si": 376, "Se": 116, "S": 235}, "debye_temperature_of_the_mean_frequency_K": 342, "widest_gap_cm-1": 83, "branch_groups": [{"branches": 21, "range_cm-1": [0, 133], "kinetic_energy_percent": {"In": 56, "Se": 23, "S": 15}}, {"branches": 1, "range_cm-1": [151, 161], "kinetic_energy_percent": {"S": 81}}, {"branches": 6, "range_cm-1": [176, 240], "kinetic_energy_percent": {"S": 75, "Si": 13, "Se": 10}}, {"branches": 1, "range_cm-1": [323, 326], "kinetic_energy_percent": {"S": 71, "Se": 17, "Si": 11}}, {"branches": 1, "range_cm-1": [362, 371], "kinetic_energy_percent": {"S": 76, "Si": 15}}, {"branches": 1, "range_cm-1": [386, 387], "kinetic_energy_percent": {"Si": 55, "S": 45}}, {"branches": 1, "range_cm-1": [444, 471], "kinetic_energy_percent": {"Si": 73, "S": 21}}, {"branches": 1, "range_cm-1": [490, 499], "kinetic_energy_percent": {"Si": 71, "S": 24}}, {"branches": 1, "range_cm-1": [512, 521], "kinetic_energy_percent": {"Si": 61, "S": 39}}, {"branches": 2, "range_cm-1": [527, 558], "kinetic_energy_percent": {"Si": 64, "S": 35}}], "zero_point_energy_meV_per_atom": 33.2, "vibrational_free_energy_meV_per_atom": {"50 K": 31, "100 K": 23, "200 K": -4, "298 K": -41, "600 K": -197, "1000 K": -463}, "vibrational_entropy_J_per_K_mol_atoms": {"50 K": 9.6, "100 K": 19.2, "200 K": 32.1, "298 K": 40.8, "600 K": 57.3, "1000 K": 69.8}, "isochoric_heat_capacity_J_per_K_mol_atoms": {"50 K": 11.2, "100 K": 16.3, "200 K": 20.8, "298 K": 22.7, "600 K": 24.3, "1000 K": 24.7}, "isochoric_specific_heat_at_298_K_J_per_g_K": 0.339, "mean_on_site_force_constant_N_per_m": {"In": 27, "Si": 281, "Se": 98, "S": 141}, "rms_displacement_along_one_axis_at_298_K_Å": {"In": 0.24, "Si": 0.135, "Se": 0.16, "S": 0.159}, "rms_displacement_along_one_axis_at_0_K_Å": {"In": 0.061, "Si": 0.053, "Se": 0.053, "S": 0.06}, "rms_displacement_by_axis_at_298_K_Å": {"In": {"a": 0.238, "b": 0.227, "c": 0.274}, "Si": {"a": 0.147, "b": 0.132, "c": 0.127}, "Se": {"a": 0.162, "b": 0.163, "c": 0.167}, "S": {"a": 0.17, "b": 0.157, "c": 0.151}}}, "structure": {"cell": {"a": 6.385, "b": 6.67, "c": 8.23, "alpha": 113.75, "beta": 93.2, "gamma": 102.16}, "sites": [["In", "2i", 0.0146, 0.3762, 0.1477], ["In", "2i", 0.2778, 0.2454, 0.6003], ["Si", "2i", 0.4501, 0.0745, 0.1806], ["Se", "2i", 0.3097, 0.7523, 0.566], ["S", "2i", 0.1277, 0.0224, 0.2253], ["S", "2i", 0.5015, 0.7538, 0.995]], "relaxed_in": "r²SCAN+rVV10", "starting_structure": "a calculated one from the Open Quantum Materials Database"}, "ground_state": {"method": "r²SCAN+rVV10", "program": "dft", "energy_above_hull_meV_per_atom": 107, "magnetic_order": "none"}, "notes_on_the_results": {"notes": ["The optical frequencies at Γ are without the shift of the longitudinal modes, which takes none above the highest.", "The zone's boundary is listed only where a wave doubles the cell. The softest mode there has 95% of its kinetic energy on In. In moves furthest.", "The displacements are rough, since they rest on long waves that slide layers, chains or molecules past one another."]}, "run_times": {"this_property": ["r²SCAN+rVV10 single point, 163 runs: from 6 s (12 atoms, 96 k-points) to 58 s (24 atoms, 48 k-points) on 16 vCPUs, summing to 77 min.", "r²SCAN DFPT permittivity and Born charges with their ground state (12 atoms, 48 k-points, 180-point k-mesh for the density and further k-points of its own for the field's response): 3.1 min on 16 vCPUs (Intel Xeon).", "phonopy, phonon spectrum and thermal properties from given force constants (12 atoms): 4 s on 4 vCPUs (AMD EPYC).", "phonopy, phonon density of states from given force constants (12 atoms): 3 s on 4 vCPUs (AMD EPYC).", "phonopy, phonon dispersion from given force constants (12 atoms): 2 s on 4 vCPUs (AMD EPYC).", "Together these used 21 vCPU-hours."]}}